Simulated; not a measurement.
{"formula": "ZrRhAs", "space_group": "F-43m", "property": "dielectric response", "method": {"name": "r²SCAN perturbation theory, at 0 K", "program": "dft"}, "notes": ["In our tests on crystals that have gaps under 1.5 eV and no Pb or Bi, the electronic permittivity was up to 40% off.", "The indices and the reflectance, at normal incidence, hold well below the gap and above the vibrations, and the polarisability is by Clausius and Mossotti's relation.", "The listed frequencies are harmonic, at Γ and transverse, with each degenerate set given once. Stability away from Γ wasn't calculated.", "The static permittivity is for a cell that keeps its shape, so it leaves out any part from a piezoelectric strain.", "The remaining notes are on the crystal's structure and ground state.", "The gap in r²SCAN is typically 20 to 30% too narrow, by our tests."], "caution": "Some of these results are doubtful; see the notes after them.", "values": {"static_permittivity": 21.4, "electronic_permittivity": 15.4, "ionic_permittivity": 5.98, "refractive_index": 3.92, "principal_refractive_indices": [3.924, 3.924, 3.924], "birefringence": 0.0, "reflectance_below_the_gap": 0.353, "electronic_polarisability_Å3_per_formula_unit": 11.1, "static_permittivity_tensor": [[21.4, 0, 0], [0, 21.4, 0], [0, 0, 21.4]], "electronic_permittivity_tensor": [[15.4, 0, 0], [0, 15.4, 0], [0, 0, 15.4]], "born_charges_e": [{"site": "Zr", "mean": 3.42}, {"site": "Rh", "mean": -4.37}, {"site": "As", "mean": 0.96}], "infrared_active_frequencies_cm-1": [192, 222], "permittivity_that_each_adds": [0.72, 5.26], "other_optical_frequencies_cm-1": [], "highest_polar_longitudinal_frequency_cm-1": 259}, "structure": {"cell": {"a": 6.072}, "sites": [["Zr", "4a", 0, 0, 0], ["Rh", "4c", 0.25, 0.25, 0.25], ["As", "4b", 0.5, 0.5, 0.5]], "relaxed_in": "r²SCAN", "starting_structure": "a calculated one, made by putting other elements into a structure from the Materials Project or the Crystallography Open Database and relaxing it with the learned potential PET-OMat"}, "ground_state": {"method": "r²SCAN", "program": "dft", "energy_above_hull_meV_per_atom": 9, "magnetic_order": "none"}, "notes_on_the_results": {"notes": ["The k-mesh may be coarse for the vibrations. It wasn't refined further, since a small error in their forces would change the static permittivity by under 4%.", "Of the 5.98 that the ions add to the mean permittivity, 5.26 comes from the vibration at 222 cm⁻¹ (kinetic energy 57% Zr and 43% Rh) and 0.72 from that at 192 cm⁻¹ (72% As and 19% Rh). The polar vibrations' mean frequency, weighted by what each adds and taken over inverse squares, is 218 cm⁻¹.", "The lowest optical vibration's kinetic energy is 72% As and 19% Rh, and the highest one's 57% Zr and 43% Rh.", "The remaining notes are on the crystal's structure and ground state.", "The crystal lies 9 meV per atom above another structure of this formula, one built by analogy with a form of ZrRhP, in space group Pnma."], "on_the_method": {"known_error": "In our tests against measurements, in r²SCAN, electronic permittivities over 5, in transition metals' compounds, were typically 16% too high (12 crystals), and static ones from 20 to 40 were 16% off (20, mostly measured at room temperature)."}}, "run_times": {"this_property": ["r²SCAN DFPT Γ-point phonons, permittivity and Born charges with their ground state (3 atoms, 7×7×7 k-mesh, further k-points of its own for the field's response): 23 s on 4 vCPUs (Intel Xeon)."]}}